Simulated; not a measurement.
{"formula": "LiSrFeF6", "space_group": "P2_1/c", "property": "Bader charges", "method": {"name": "r²SCAN+U (U = 2.5 eV on Fe), with Bader's analysis of the density", "program": "our DFT code", "known_error": "In our tests on over 100 crystals, our DFT code's and VASP's mean charges of an element differed by 0.01 e in the median, and by about 0.3 e at most, in perchlorates, where our DFT code's match a calculation with all the electrons."}, "notes": ["A Bader charge is not an oxidation state: in a salt it's usually smaller, and in an alloy it also counts how the atoms share the space.", "Our own script averages the atoms' charges, and gives any maximum of the density on a bond between two like atoms of a non-metal or metalloid to those atoms.", "The remaining notes are on the crystal's structure and ground state.", "In our tests on five chlorides and bromides, the gap in r²SCAN with a U was up to 1.5 eV too narrow. We have tested no fluoride, whose gap may be several eV too narrow.", "r²SCAN+U can choose the wrong magnetic order, or give one to a crystal that really has none."], "caution": "The crystal's structure or ground state is in some doubt; see the notes after the results.", "values": {"mean_charges_e": {"Li": 0.92, "Sr": 1.75, "Fe": 2.13, "F": -0.8}, "mean_basin_volumes_Å3": {"Li": 2.9, "Sr": 16.7, "Fe": 7.3, "F": 15.1}}, "structure": {"cell": {"a": 5.306, "b": 8.696, "c": 10.228, "beta": 92.68}, "sites": [["Li", "4e", 0.2039, 0.0814, 0.2598], ["Sr", "4e", 0.2504, 0.7005, 0.5029], ["Fe", "4e", 0.2932, 0.0828, 0.7399], ["F", "4e", 0.0247, 0.0406, 0.8632], ["F", "4e", 0.11, 0.2331, 0.6393], ["F", "4e", 0.1293, 0.5861, 0.148], ["F", "4e", 0.3834, 0.2421, 0.3519], ["F", "4e", 0.4053, 0.5939, 0.8566], ["F", "4e", 0.5125, 0.5371, 0.363]], "relaxed_in": "r²SCAN+U (U = 2.5 eV on Fe)", "starting_structure": "a calculated one from the Materials Project"}, "ground_state": {"method": "r²SCAN+U", "program": "our DFT code", "energy_above_hull_meV_per_atom": 0, "magnetic_order": "antiferromagnetic", "kind_of_order_is_decided_in_this_method": false}, "notes_on_the_results": {"notes": ["The remaining notes are on the crystal's structure and ground state.", "The magnetic order is undecided, since the lowest states are too close to rank with confidence."]}, "run_times": {"this_property": ["Our DFT code, r²SCAN+U single point with Bader charges (36 atoms, 90 k-points, spin-polarised): 96 s on 16 vCPUs (AMD EPYC)."]}}